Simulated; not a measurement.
{"material": "ScRh on InGaP₂(110)", "family": "metallic compounds on III–V and II–VI semiconductors", "design": {"semiconductor": "InGaP2", "face": "(110)", "contact": "ScRh"}, "name": "ScRh on InGaP₂(110)", "semiconductor": "InGaP2", "semiconductor_face": "(110)", "contact": "ScRh", "contact_structure": "relaxed from COD 2310892", "contact_space_group": "Pm-3m", "spin": "none, so any magnetic order is left out", "terminating_element": null, "segregated_element": null, "method": "Periodic cells of alternating semiconductor and contact, each with two interfaces and its own orientation of the contact, which takes the strain. The learned potential PET-MAD chose each cell's endings and arrangement. Our DFT code then relaxed all but the semiconductor's middle in r²SCAN (PAW, 480 eV). A barrier joins r²SCAN's Fermi level to the bulk's HSE06 band edges through the electrostatic potential in that middle, with spin–orbit coupling in the valence edge. It and the interface energy are means of the cell's two interfaces. The interface energy is against the bulk semiconductor and the strained contact, whose strain energy is the learned potential's, at the chemical potentials given, which are in the middle of any range that is left free, and against the pure element for any added atoms. That with no reservoir has each cell at the potentials that favour it least, of those that the two crystals allow with the difference between the two mixed elements held as given. A relaxation has settled once its forces are under 0.12 eV/Å and the next step promises under 0.03 eV, or once they are under 0.35 eV/Å and two steps have gained under 0.03 eV.", "check_against_measurements": {"summary": "This method failed its comparison with measurements on such contacts. Against 47 published barriers of cleanly laid contacts on III–V crystals, nearly all pure metals and two on an antimony-covered face, it was 0.30 eV off (root mean square), and 0.19 eV too low on average. The difference between two contacts on one crystal was 0.22 eV off, which is worse than the 0.17 eV of predicting none, though the difference between two semiconductors under one metal did beat that. These compounds, the ordered alloys and interface energies are unchecked. So these values are this method's, and aren't known to be a real contact's.", "properties": {}}, "notes": ["every interface is clean and at 0 K; the search lets the outer 3 to 4 Å of each crystal mix, which for a reactive metal can take up most or all of the contact, as that may be only 11 Å thick", "the search is short and can miss the lowest arrangement, and the barriers have no image lowering or band bending", "the k-mesh is shifted to leave out the zone's centre, so states at a band's very edge aren't sampled; a negative barrier means that the Fermi level lies in the band, and its size is rough", "VASP supplied the band edges' small steps from the k-mesh to the true extrema, and the spin–orbit shift", "the two mixed elements' chemical potentials differ as the energies of formation of InP and GaP do, or as nearly as the contact allows", "InGaP₂ is an ordered crystal, which stands for the alloy with equal parts"], "caution": "Some of these results are doubtful; see the notes after them.", "electron_barrier_eV": 0.65, "hole_barrier_eV": 1.08, "hse06_band_gap_eV": 1.73, "interface_energy_J_per_m2": 0.14, "interface_energy_with_no_reservoir_J_per_m2": 0.88, "values_are": "means over the cells", "cells_without_a_result": 0, "barrier_standard_error_eV": 0.07, "barrier_standard_error_is": "from the 0.14 eV by which such a contact's cells usually scatter", "chemical_potentials_against_the_elements_eV": {"In": -0.35, "Ga": -0.64, "P": -0.35, "Sc": -1.09, "Rh": -1.09}, "cells": [{"contact_face": "(210)", "contact_strains_percent": [2.2, -2.9], "area_angstrom2": 68.6, "formula": "Ga19In20P43Rh25Sc27", "electron_barrier_eV": 0.77, "hole_barrier_eV": 0.96, "interface_energy_J_per_m2": -0.01, "rough_electron_barriers_at_the_semiconductors_upper_and_lower_faces_from_the_field_in_its_middle_eV": [0.83, 0.72], "k_mesh": [4, 4, 1], "largest_force_eV_per_angstrom": 0.095, "relaxation_settled": true, "thickest_mixed_layer_angstrom": 2.3, "contact_atoms": 52, "contact_atoms_over_3.6_angstrom_from_the_semiconductors": 22, "structure_from_the_learned_potential": {"lattice_angstrom": [[4.002, 5.714, 0.0], [-8.004, 5.714, 0.0], [-0.551, 0.25, 39.707]], "species": ["Sc", "Sc", "Sc", "Rh", "Rh", "Rh", "Sc", "Sc", "Sc", "Rh", "Rh", "P", "Rh", "P", "Sc", "Rh", "P", "In", "Sc", "Sc", "In", "P", "P", "P", "P", "Ga", "Ga", "Ga", "In", "In", "In", "P", "P", "P", "Ga", "P", "Ga", "P", "Ga", "P", "P", "In", "P", "In", "P", "In", "Ga", "P", "Ga", "P", "Ga", "P", "P", "In", "P", "In", "P", "In", "Ga", "P", "Ga", "P", "Ga", "P", "P", "In", "P", "In", "P", "In", "Ga", "P", "Ga", "P", "Ga", "P", "P", "P", "P", "In", "In", "In", "Ga", "Ga", "Ga", "P", "P", "P", "In", "P", "P", "In", "In", "Sc", "Ga", "P", "Sc", "P", "Sc", "Rh", "P", "P", "Rh", "Rh", "Sc", "Sc", "Sc", "Rh", "Rh", "Rh", "Sc", "Sc", "Sc", "Rh", "Rh", "Rh", "Sc", "Sc", "Sc", "Rh", "Rh", "Rh", "Sc", "Sc", "Sc", "Rh", "Rh", "Rh", "Sc", "Sc", "Sc", "Rh", "Rh", "Rh"], "cartesian_positions_angstrom": [[-2.348, 9.431, -16.402], [0.283, 7.346, -16.351], [2.97, 5.572, -16.333], [-3.913, 4.511, -15.642], [-6.454, 6.404, -15.604], [-0.994, 2.451, -15.448], [-4.029, 7.186, -15.055], [1.341, 3.425, -14.644], [-1.49, 5.247, -14.505], [-1.394, 8.056, -14.297], [-4.001, 9.917, -14.304], [-2.951, 2.89, -14.144], [1.749, 6.237, -13.861], [0.093, 0.839, -13.801], [-5.401, 4.827, -13.256], [-5.908, 7.352, -12.751], [0.316, 4.965, -12.399], [-3.141, 7.207, -12.377], [-1.096, 2.77, -12.244], [-0.13, 7.612, -11.962], [-5.007, 9.815, -11.832], [-3.326, 4.383, -11.677], [-6.036, 6.875, -10.377], [2.007, 7.11, -10.094], [-1.965, 7.065, -10.002], [0.069, 5.637, -9.946], [-4.059, 11.349, -9.917], [-3.997, 5.61, -9.834], [-5.988, 8.402, -8.2], [-2.011, 2.836, -8.023], [-2.025, 8.611, -7.978], [0.044, 4.33, -8.018], [-4.062, 10.085, -7.945], [-3.998, 4.372, -7.88], [-4.002, 5.714, -6.003], [-2.001, 7.021, -6.003], [4.002, 5.714, -6.003], [-6.003, 7.021, -6.003], [0.0, 5.714, -6.003], [2.001, 7.021, -6.003], [-4.002, 4.406, -4.002], [-2.001, 8.57, -4.002], [-4.002, 10.119, -4.002], [2.001, 2.857, -4.002], [0.0, 4.406, -4.002], [-2.001, 2.857, -4.002], [-4.002, 5.714, -2.001], [-2.001, 7.021, -2.001], [4.002, 5.714, -2.001], [-6.003, 7.021, -2.001], [0.0, 5.714, -2.001], [2.001, 7.021, -2.001], [-4.002, 4.406, 0.0], [-2.001, 8.57, 0.0], [-4.002, 10.119, 0.0], [2.001, 2.857, 0.0], [0.0, 4.406, 0.0], [-2.001, 2.857, 0.0], [-4.002, 5.714, 2.001], [-2.001, 7.021, 2.001], [4.002, 5.714, 2.001], [-6.003, 7.021, 2.001], [0.0, 5.714, 2.001], [2.001, 7.021, 2.001], [-4.002, 4.406, 4.002], [-2.001, 8.57, 4.002], [-4.002, 10.119, 4.002], [2.001, 2.857, 4.002], [0.0, 4.406, 4.002], [-2.001, 2.857, 4.002], [-4.002, 5.714, 6.003], [-2.001, 7.021, 6.003], [4.002, 5.714, 6.003], [-6.003, 7.021, 6.003], [0.0, 5.714, 6.003], [2.001, 7.021, 6.003], [-0.04, 4.368, 7.949], [-3.986, 10.119, 7.987], [-3.987, 4.415, 8.0], [-6.012, 8.57, 8.029], [-1.98, 8.559, 8.017], [-2.016, 2.795, 8.051], [-4.029, 5.836, 9.9], [-0.037, 5.638, 9.92], [-3.912, 11.327, 10.038], [2.014, 6.892, 10.047], [-6.016, 7.147, 10.148], [-1.999, 7.089, 10.16], [-2.615, 9.276, 11.641], [-4.134, 4.6, 11.898], [-0.174, 4.284, 11.911], [-5.613, 8.989, 12.059], [-2.541, 2.573, 12.149], [-1.998, 5.847, 12.991], [0.951, 6.0, 13.6], [-2.009, 8.297, 14.004], [-5.123, 5.195, 14.348], [-3.802, 11.51, 14.404], [-0.124, 2.744, 14.358], [2.266, 4.129, 14.576], [-2.583, 4.332, 15.194], [-5.327, 7.682, 15.29], [-3.0, 6.722, 15.52], [-0.359, 5.157, 15.549], [-0.296, 7.871, 15.905], [-3.3, 9.496, 16.052], [2.374, 6.076, 16.266], [-6.972, 6.489, 16.798], [-1.713, 2.881, 16.902], [-4.396, 4.616, 16.968], [0.979, 3.494, 17.374], [-1.821, 5.482, 17.7], [-4.494, 7.236, 17.754], [-1.994, 8.104, 18.294], [-4.659, 10.05, 18.376], [0.691, 6.238, 18.331], [-6.168, 5.011, 19.016], [-0.735, 1.297, 19.074], [-3.464, 3.13, 19.069], [-3.561, 5.784, 19.837], [-6.253, 7.751, 19.742], [-0.892, 3.909, 19.781], [-3.693, 8.495, 20.514], [1.608, 4.688, 20.458], [-1.042, 6.558, 20.524], [-1.162, 9.219, 21.208], [-3.857, 11.195, 21.23], [1.488, 7.339, 21.234], [-5.314, 6.219, 21.836], [0.035, 2.432, 21.965], [-2.636, 4.285, 22.021], [-2.776, 6.93, 22.688], [-5.476, 8.903, 22.632], [-0.148, 5.019, 22.777]]}, "structure_relaxed_in_r2scan": {"lattice_angstrom": [[4.002, 5.714, 0.0], [-8.004, 5.714, 0.0], [-0.519, 0.272, 39.74]], "species": ["Sc", "Sc", "Sc", "Rh", "Rh", "Rh", "Sc", "Sc", "Sc", "Rh", "Rh", "P", "Rh", "P", "Sc", "Rh", "P", "In", "Sc", "Sc", "In", "P", "P", "P", "P", "Ga", "Ga", "Ga", "In", "In", "In", "P", "P", "P", "Ga", "P", "Ga", "P", "Ga", "P", "P", "In", "P", "In", "P", "In", "Ga", "P", "Ga", "P", "Ga", "P", "P", "In", "P", "In", "P", "In", "Ga", "P", "Ga", "P", "Ga", "P", "P", "In", "P", "In", "P", "In", "Ga", "P", "Ga", "P", "Ga", "P", "P", "P", "P", "In", "In", "In", "Ga", "Ga", "Ga", "P", "P", "P", "In", "P", "P", "In", "In", "Sc", "Ga", "P", "Sc", "P", "Sc", "Rh", "P", "P", "Rh", "Rh", "Sc", "Sc", "Sc", "Rh", "Rh", "Rh", "Sc", "Sc", "Sc", "Rh", "Rh", "Rh", "Sc", "Sc", "Sc", "Rh", "Rh", "Rh", "Sc", "Sc", "Sc", "Rh", "Rh", "Rh", "Sc", "Sc", "Sc", "Rh", "Rh", "Rh"], "cartesian_positions_angstrom": [[-2.342, 9.449, -16.397], [0.268, 7.339, -16.354], [2.962, 5.58, -16.35], [-3.88, 4.47, -15.653], [-6.466, 6.429, -15.605], [-1.023, 2.46, -15.473], [-4.032, 7.196, -15.053], [1.332, 3.421, -14.66], [-1.497, 5.24, -14.46], [-1.38, 8.058, -14.297], [-3.98, 9.958, -14.339], [-2.952, 2.848, -14.142], [1.764, 6.218, -13.876], [0.092, 0.872, -13.785], [-5.385, 4.815, -13.264], [-5.92, 7.304, -12.707], [0.35, 4.935, -12.372], [-3.16, 7.324, -12.369], [-1.131, 2.787, -12.251], [-0.112, 7.611, -11.952], [-5.044, 9.824, -11.891], [-3.304, 4.379, -11.694], [-6.027, 6.844, -10.35], [2.021, 7.105, -10.095], [-1.976, 7.088, -10.007], [0.077, 5.64, -9.939], [-4.071, 11.314, -9.937], [-3.971, 5.613, -9.838], [-5.995, 8.392, -8.202], [-2.005, 2.833, -8.033], [-2.022, 8.618, -7.981], [0.042, 4.334, -8.006], [-4.068, 10.072, -7.935], [-3.991, 4.372, -7.876], [-4.002, 5.714, -6.003], [-2.001, 7.021, -6.003], [4.002, 5.714, -6.003], [-6.003, 7.021, -6.003], [0.0, 5.714, -6.003], [2.001, 7.021, -6.003], [-4.002, 4.406, -4.002], [-2.001, 8.57, -4.002], [-4.002, 10.119, -4.002], [2.001, 2.857, -4.002], [0.0, 4.406, -4.002], [-2.001, 2.857, -4.002], [-4.002, 5.714, -2.001], [-2.001, 7.021, -2.001], [4.002, 5.714, -2.001], [-6.003, 7.021, -2.001], [0.0, 5.714, -2.001], [2.001, 7.021, -2.001], [-4.002, 4.406, 0.0], [-2.001, 8.57, 0.0], [-4.002, 10.119, 0.0], [2.001, 2.857, 0.0], [0.0, 4.406, 0.0], [-2.001, 2.857, 0.0], [-4.002, 5.714, 2.001], [-2.001, 7.021, 2.001], [4.002, 5.714, 2.001], [-6.003, 7.021, 2.001], [0.0, 5.714, 2.001], [2.001, 7.021, 2.001], [-4.002, 4.406, 4.002], [-2.001, 8.57, 4.002], [-4.002, 10.119, 4.002], [2.001, 2.857, 4.002], [0.0, 4.406, 4.002], [-2.001, 2.857, 4.002], [-4.002, 5.714, 6.003], [-2.001, 7.021, 6.003], [4.002, 5.714, 6.003], [-6.003, 7.021, 6.003], [0.0, 5.714, 6.003], [2.001, 7.021, 6.003], [-0.046, 4.368, 7.947], [-3.974, 10.112, 7.958], [-3.979, 4.408, 7.993], [-6.004, 8.587, 8.018], [-1.973, 8.55, 8.036], [-2.013, 2.78, 8.068], [-3.998, 5.824, 9.906], [-0.036, 5.642, 9.929], [-3.855, 11.36, 9.987], [2.028, 6.869, 10.048], [-5.982, 7.145, 10.102], [-1.995, 7.113, 10.183], [-2.697, 9.361, 11.668], [-4.152, 4.576, 11.88], [-0.23, 4.238, 11.885], [-5.697, 8.803, 12.147], [-2.611, 2.53, 12.165], [-2.011, 5.829, 12.982], [0.915, 5.918, 13.586], [-2.029, 8.282, 13.99], [-5.14, 5.172, 14.32], [-3.829, 11.513, 14.416], [-0.183, 2.776, 14.329], [2.228, 4.083, 14.599], [-2.61, 4.35, 15.207], [-5.351, 7.623, 15.312], [-2.985, 6.707, 15.554], [-0.389, 5.166, 15.552], [-0.321, 7.889, 15.9], [-3.334, 9.49, 16.057], [2.349, 6.098, 16.239], [-6.959, 6.468, 16.784], [-1.737, 2.907, 16.916], [-4.378, 4.619, 16.965], [1.009, 3.497, 17.309], [-1.81, 5.491, 17.718], [-4.479, 7.257, 17.779], [-1.978, 8.122, 18.332], [-4.662, 10.061, 18.386], [0.704, 6.25, 18.345], [-6.162, 5.02, 19.008], [-0.722, 1.317, 19.059], [-3.46, 3.144, 19.064], [-3.554, 5.801, 19.853], [-6.238, 7.757, 19.764], [-0.882, 3.921, 19.796], [-3.683, 8.52, 20.532], [1.622, 4.7, 20.444], [-1.027, 6.578, 20.544], [-1.143, 9.248, 21.236], [-3.841, 11.212, 21.239], [1.51, 7.359, 21.252], [-5.292, 6.238, 21.86], [0.056, 2.446, 21.977], [-2.614, 4.302, 22.053], [-2.769, 6.964, 22.705], [-5.45, 8.922, 22.662], [-0.102, 5.035, 22.778]]}}, {"contact_face": "(111)", "contact_strains_percent": [1.8, 0.7], "area_angstrom2": 91.5, "formula": "Ga24In22P52Rh35Sc40", "electron_barrier_eV": 0.67, "hole_barrier_eV": 1.06, "interface_energy_J_per_m2": 0.19, "rough_electron_barriers_at_the_semiconductors_upper_and_lower_faces_from_the_field_in_its_middle_eV": [0.82, 0.53], "k_mesh": [4, 2, 1], "largest_force_eV_per_angstrom": 0.071, "relaxation_settled": true, "thickest_mixed_layer_angstrom": 1.9, "contact_atoms": 75, "contact_atoms_over_3.6_angstrom_from_the_semiconductors": 46, "structure_from_the_learned_potential": {"lattice_angstrom": [[-8.004, 0.0, 0.0], [-4.002, -11.427, 0.0], [-2.889, -4.467, 38.395]], "species": ["Rh", "Rh", "Rh", "Rh", "Rh", "Sc", "Sc", "Sc", "Sc", "Sc", "Rh", "Rh", "Rh", "Rh", "Rh", "In", "Sc", "Sc", "Sc", "Sc", "P", "P", "P", "P", "Sc", "P", "P", "Ga", "Ga", "P", "P", "Ga", "Ga", "In", "In", "In", "In", "P", "P", "P", "P", "Ga", "P", "Ga", "P", "Ga", "P", "Ga", "P", "P", "In", "P", "In", "P", "In", "P", "In", "Ga", "P", "Ga", "P", "Ga", "P", "Ga", "P", "P", "In", "P", "In", "P", "In", "P", "In", "Ga", "P", "Ga", "P", "Ga", "P", "Ga", "P", "P", "In", "P", "In", "P", "In", "P", "In", "Ga", "P", "Ga", "P", "Ga", "P", "Ga", "P", "P", "P", "P", "P", "In", "In", "In", "In", "Ga", "Ga", "P", "Ga", "Ga", "P", "P", "P", "P", "In", "P", "P", "P", "Sc", "Sc", "Sc", "Sc", "Sc", "Rh", "Rh", "Rh", "Rh", "Rh", "Sc", "Sc", "Sc", "Sc", "Sc", "Rh", "Rh", "Rh", "Rh", "Rh", "Sc", "Sc", "Sc", "Sc", "Sc", "Rh", "Rh", "Rh", "Rh", "Rh", "Sc", "Sc", "Sc", "Sc", "Sc", "Rh", "Rh", "Rh", "Rh", "Rh", "Sc", "Sc", "Sc", "Sc", "Sc", "Rh", "Rh", "Rh", "Rh", "Rh", "Sc", "Sc", "Sc", "Sc", "Sc"], "cartesian_positions_angstrom": [[-9.941, -9.776, -15.619], [-1.935, -0.626, -15.531], [-5.957, -7.497, -15.498], [-1.921, -5.173, -15.457], [-5.938, -2.957, -15.467], [-7.335, -9.782, -14.708], [-3.302, -2.808, -14.536], [-7.259, -5.267, -14.494], [-7.237, -0.697, -14.514], [-3.229, -7.465, -14.451], [-4.644, -9.764, -13.959], [-4.597, -0.505, -13.868], [-4.57, -5.098, -13.768], [-8.636, -2.899, -13.748], [-8.658, -7.683, -13.709], [-10.041, -9.908, -12.89], [-1.878, -0.276, -12.61], [-1.882, -4.657, -12.533], [-5.868, -8.058, -12.464], [-5.886, -3.225, -12.412], [-7.772, -6.298, -12.052], [-3.889, -6.473, -11.987], [-7.778, -1.562, -11.962], [-3.904, -1.67, -11.926], [-9.793, -7.568, -11.058], [-6.001, -10.032, -10.375], [-9.996, -10.108, -10.158], [-3.979, -0.067, -10.104], [-8.012, -0.056, -10.073], [-5.965, -4.228, -9.962], [-1.974, -4.326, -9.944], [-4.035, -5.53, -9.781], [-7.91, -5.488, -9.749], [-5.996, -8.712, -8.124], [-1.989, -2.782, -7.965], [-5.981, -2.755, -7.957], [-10.021, -8.626, -7.981], [-7.976, -7.105, -8.011], [-8.0, -1.236, -8.003], [-3.976, -1.228, -8.008], [-4.03, -7.085, -7.992], [-8.004, -5.714, -6.003], [-10.005, -10.119, -6.003], [-4.002, -5.714, -6.003], [-6.003, -10.119, -6.003], [-4.002, 0.0, -6.003], [-6.003, -4.406, -6.003], [0.0, 0.0, -6.003], [-2.001, -4.406, -6.003], [-8.004, -7.021, -4.002], [-10.005, -8.57, -4.002], [-4.002, -7.021, -4.002], [-6.003, -8.57, -4.002], [-4.002, -1.308, -4.002], [-6.003, -2.857, -4.002], [-8.004, -1.308, -4.002], [-2.001, -2.857, -4.002], [-8.004, -5.714, -2.001], [-10.005, -10.119, -2.001], [-4.002, -5.714, -2.001], [-6.003, -10.119, -2.001], [-4.002, 0.0, -2.001], [-6.003, -4.406, -2.001], [0.0, 0.0, -2.001], [-2.001, -4.406, -2.001], [-8.004, -7.021, 0.0], [-10.005, -8.57, 0.0], [-4.002, -7.021, 0.0], [-6.003, -8.57, 0.0], [-4.002, -1.308, 0.0], [-6.003, -2.857, 0.0], [-8.004, -1.308, 0.0], [-2.001, -2.857, 0.0], [-8.004, -5.714, 2.001], [-10.005, -10.119, 2.001], [-4.002, -5.714, 2.001], [-6.003, -10.119, 2.001], [-4.002, 0.0, 2.001], [-6.003, -4.406, 2.001], [0.0, 0.0, 2.001], [-2.001, -4.406, 2.001], [-8.004, -7.021, 4.002], [-10.005, -8.57, 4.002], [-4.002, -7.021, 4.002], [-6.003, -8.57, 4.002], [-4.002, -1.308, 4.002], [-6.003, -2.857, 4.002], [-8.004, -1.308, 4.002], [-2.001, -2.857, 4.002], [-8.004, -5.714, 6.003], [-10.005, -10.119, 6.003], [-4.002, -5.714, 6.003], [-6.003, -10.119, 6.003], [-4.002, 0.0, 6.003], [-6.003, -4.406, 6.003], [0.0, 0.0, 6.003], [-2.001, -4.406, 6.003], [-4.022, -7.085, 7.939], [-4.012, -1.309, 7.97], [-7.994, -1.292, 7.983], [-7.996, -7.051, 7.997], [-2.001, -2.805, 7.938], [-10.002, -8.598, 8.06], [-6.0, -2.879, 8.051], [-6.022, -8.638, 8.078], [-4.104, -5.788, 9.894], [-7.978, 0.083, 9.918], [-2.019, -4.53, 9.829], [-7.908, -5.683, 9.922], [-4.054, 0.002, 9.933], [-9.981, -10.075, 10.112], [-5.971, -4.34, 10.108], [-6.046, -10.055, 10.262], [-3.804, -7.393, 11.635], [-1.99, -2.758, 11.568], [-7.916, -1.314, 11.846], [-4.226, -1.39, 11.949], [-8.061, -6.589, 12.128], [-6.109, -8.128, 12.368], [-6.148, -3.13, 12.477], [-2.314, -5.476, 12.62], [-2.16, 0.011, 12.647], [-10.255, -9.475, 12.662], [-3.532, -2.999, 13.739], [-7.466, -5.018, 13.802], [-7.488, -0.254, 13.846], [-3.544, -7.452, 13.97], [-7.518, -9.664, 13.981], [-4.863, -0.549, 14.489], [-8.839, -2.787, 14.496], [-4.884, -5.205, 14.606], [-8.769, -7.397, 14.642], [-4.808, -9.628, 14.845], [-6.164, -2.83, 15.471], [-2.187, -5.125, 15.499], [-2.166, -0.538, 15.539], [-10.168, -9.646, 15.583], [-6.164, -7.395, 15.641], [-3.503, -2.827, 16.394], [-7.481, -0.564, 16.48], [-7.529, -9.702, 16.55], [-3.469, -7.362, 16.596], [-7.517, -5.085, 16.445], [-4.838, -0.551, 17.369], [-4.833, -9.686, 17.49], [-8.833, -7.38, 17.416], [-4.84, -5.097, 17.396], [-8.838, -2.82, 17.327], [-2.153, -5.08, 18.286], [-6.154, -2.824, 18.255], [-2.165, -0.553, 18.293], [-10.168, -9.694, 18.323], [-6.179, -7.382, 18.327], [-3.498, -2.818, 19.179], [-7.498, -0.536, 19.22], [-7.503, -9.682, 19.254], [-3.491, -7.39, 19.27], [-7.504, -5.101, 19.192], [-8.84, -7.402, 20.168], [-4.82, -5.107, 20.139], [-8.821, -2.81, 20.106], [-4.828, -0.533, 20.149], [-4.835, -9.676, 20.19], [-2.158, -5.113, 21.041], [-6.169, -2.816, 20.982], [-2.157, -0.521, 21.066], [-10.164, -9.683, 21.071], [-6.165, -7.388, 21.062], [-7.491, -9.686, 22.002], [-3.489, -7.396, 21.992], [-7.512, -5.124, 21.909], [-3.47, -2.812, 21.902], [-7.508, -0.505, 21.966]]}, "structure_relaxed_in_r2scan": {"lattice_angstrom": [[-8.004, 0.0, 0.0], [-4.002, -11.427, 0.0], [-2.913, -4.462, 38.413]], "species": ["Rh", "Rh", "Rh", "Rh", "Rh", "Sc", "Sc", "Sc", "Sc", "Sc", "Rh", "Rh", "Rh", "Rh", "Rh", "In", "Sc", "Sc", "Sc", "Sc", "P", "P", "P", "P", "Sc", "P", "P", "Ga", "Ga", "P", "P", "Ga", "Ga", "In", "In", "In", "In", "P", "P", "P", "P", "Ga", "P", "Ga", "P", "Ga", "P", "Ga", "P", "P", "In", "P", "In", "P", "In", "P", "In", "Ga", "P", "Ga", "P", "Ga", "P", "Ga", "P", "P", "In", "P", "In", "P", "In", "P", "In", "Ga", "P", "Ga", "P", "Ga", "P", "Ga", "P", "P", "In", "P", "In", "P", "In", "P", "In", "Ga", "P", "Ga", "P", "Ga", "P", "Ga", "P", "P", "P", "P", "P", "In", "In", "In", "In", "Ga", "Ga", "P", "Ga", "Ga", "P", "P", "P", "P", "In", "P", "P", "P", "Sc", "Sc", "Sc", "Sc", "Sc", "Rh", "Rh", "Rh", "Rh", "Rh", "Sc", "Sc", "Sc", "Sc", "Sc", "Rh", "Rh", "Rh", "Rh", "Rh", "Sc", "Sc", "Sc", "Sc", "Sc", "Rh", "Rh", "Rh", "Rh", "Rh", "Sc", "Sc", "Sc", "Sc", "Sc", "Rh", "Rh", "Rh", "Rh", "Rh", "Sc", "Sc", "Sc", "Sc", "Sc", "Rh", "Rh", "Rh", "Rh", "Rh", "Sc", "Sc", "Sc", "Sc", "Sc"], "cartesian_positions_angstrom": [[-9.94, -9.784, -15.642], [-1.928, -0.646, -15.552], [-5.954, -7.506, -15.51], [-1.906, -5.162, -15.465], [-5.928, -2.958, -15.478], [-7.327, -9.806, -14.704], [-3.297, -2.788, -14.516], [-7.247, -5.298, -14.47], [-7.239, -0.688, -14.536], [-3.23, -7.476, -14.439], [-4.642, -9.777, -13.973], [-4.625, -0.5, -13.892], [-4.589, -5.059, -13.764], [-8.628, -2.91, -13.775], [-8.641, -7.757, -13.732], [-10.07, -9.918, -12.886], [-1.876, -0.28, -12.594], [-1.883, -4.665, -12.524], [-5.874, -8.083, -12.444], [-5.868, -3.171, -12.419], [-7.805, -6.329, -12.061], [-3.881, -6.479, -12.002], [-7.784, -1.559, -11.962], [-3.906, -1.623, -11.892], [-9.82, -7.59, -11.032], [-6.012, -10.014, -10.366], [-10.013, -10.11, -10.153], [-3.994, -0.052, -10.096], [-8.03, -0.039, -10.073], [-5.96, -4.23, -9.984], [-1.959, -4.349, -9.936], [-4.026, -5.543, -9.793], [-7.894, -5.518, -9.76], [-5.988, -8.703, -8.124], [-1.989, -2.786, -7.976], [-5.982, -2.764, -7.973], [-10.021, -8.631, -7.987], [-7.976, -7.108, -8.003], [-8.002, -1.241, -8.004], [-3.976, -1.233, -8.003], [-4.024, -7.081, -7.984], [-8.004, -5.714, -6.003], [-10.005, -10.119, -6.003], [-4.002, -5.714, -6.003], [-6.003, -10.119, -6.003], [-4.002, 0.0, -6.003], [-6.003, -4.406, -6.003], [0.0, 0.0, -6.003], [-2.001, -4.406, -6.003], [-8.004, -7.021, -4.002], [-10.005, -8.57, -4.002], [-4.002, -7.021, -4.002], [-6.003, -8.57, -4.002], [-4.002, -1.308, -4.002], [-6.003, -2.857, -4.002], [-8.004, -1.308, -4.002], [-2.001, -2.857, -4.002], [-8.004, -5.714, -2.001], [-10.005, -10.119, -2.001], [-4.002, -5.714, -2.001], [-6.003, -10.119, -2.001], [-4.002, 0.0, -2.001], [-6.003, -4.406, -2.001], [0.0, 0.0, -2.001], [-2.001, -4.406, -2.001], [-8.004, -7.021, 0.0], [-10.005, -8.57, 0.0], [-4.002, -7.021, 0.0], [-6.003, -8.57, 0.0], [-4.002, -1.308, 0.0], [-6.003, -2.857, 0.0], [-8.004, -1.308, 0.0], [-2.001, -2.857, 0.0], [-8.004, -5.714, 2.001], [-10.005, -10.119, 2.001], [-4.002, -5.714, 2.001], [-6.003, -10.119, 2.001], [-4.002, 0.0, 2.001], [-6.003, -4.406, 2.001], [0.0, 0.0, 2.001], [-2.001, -4.406, 2.001], [-8.004, -7.021, 4.002], [-10.005, -8.57, 4.002], [-4.002, -7.021, 4.002], [-6.003, -8.57, 4.002], [-4.002, -1.308, 4.002], [-6.003, -2.857, 4.002], [-8.004, -1.308, 4.002], [-2.001, -2.857, 4.002], [-8.004, -5.714, 6.003], [-10.005, -10.119, 6.003], [-4.002, -5.714, 6.003], [-6.003, -10.119, 6.003], [-4.002, 0.0, 6.003], [-6.003, -4.406, 6.003], [0.0, 0.0, 6.003], [-2.001, -4.406, 6.003], [-4.019, -7.081, 7.942], [-4.009, -1.317, 7.969], [-7.993, -1.291, 7.986], [-8.001, -7.054, 7.99], [-1.995, -2.804, 7.941], [-10.0, -8.605, 8.07], [-6.004, -2.884, 8.065], [-6.023, -8.627, 8.073], [-4.12, -5.779, 9.903], [-7.971, 0.086, 9.932], [-2.028, -4.531, 9.826], [-7.925, -5.705, 9.944], [-4.027, -0.005, 9.936], [-9.96, -10.09, 10.113], [-5.994, -4.348, 10.128], [-6.034, -10.044, 10.256], [-3.78, -7.405, 11.581], [-1.981, -2.771, 11.568], [-7.926, -1.316, 11.854], [-4.204, -1.399, 11.952], [-8.079, -6.637, 12.134], [-6.062, -8.133, 12.372], [-6.138, -3.111, 12.483], [-2.308, -5.492, 12.584], [-2.151, 0.011, 12.633], [-10.227, -9.364, 12.626], [-3.51, -3.052, 13.738], [-7.415, -4.995, 13.784], [-7.431, -0.173, 13.823], [-3.557, -7.462, 13.966], [-7.501, -9.647, 14.002], [-4.854, -0.528, 14.465], [-8.835, -2.782, 14.475], [-4.878, -5.216, 14.584], [-8.769, -7.358, 14.65], [-4.824, -9.63, 14.852], [-6.16, -2.829, 15.471], [-2.183, -5.115, 15.507], [-2.165, -0.532, 15.547], [-10.163, -9.622, 15.6], [-6.177, -7.384, 15.653], [-3.506, -2.818, 16.379], [-7.474, -0.559, 16.447], [-7.543, -9.698, 16.546], [-3.469, -7.351, 16.595], [-7.511, -5.065, 16.437], [-4.841, -0.547, 17.365], [-4.83, -9.674, 17.501], [-8.83, -7.37, 17.416], [-4.834, -5.093, 17.397], [-8.838, -2.807, 17.316], [-2.154, -5.071, 18.291], [-6.152, -2.814, 18.25], [-2.17, -0.548, 18.294], [-10.183, -9.692, 18.328], [-6.186, -7.377, 18.328], [-3.5, -2.81, 19.177], [-7.511, -0.535, 19.217], [-7.505, -9.677, 19.265], [-3.5, -7.387, 19.278], [-7.507, -5.095, 19.186], [-8.847, -7.403, 20.169], [-4.828, -5.099, 20.137], [-8.832, -2.801, 20.102], [-4.837, -0.526, 20.149], [-4.855, -9.675, 20.196], [-2.174, -5.107, 21.048], [-6.183, -2.814, 20.978], [-2.172, -0.515, 21.085], [-10.171, -9.685, 21.086], [-6.174, -7.384, 21.077], [-7.502, -9.678, 22.033], [-3.496, -7.402, 21.999], [-7.525, -5.118, 21.902], [-3.496, -2.801, 21.915], [-7.521, -0.502, 21.975]]}}, {"contact_face": "(100)", "contact_strains_percent": [2.5, -3.8], "area_angstrom2": 91.5, "formula": "Ga24In24P55Rh36Sc44", "electron_barrier_eV": 0.55, "hole_barrier_eV": 1.18, "interface_energy_J_per_m2": 0.12, "rough_electron_barriers_at_the_semiconductors_upper_and_lower_faces_from_the_field_in_its_middle_eV": [0.48, 0.62], "k_mesh": [4, 2, 1], "largest_force_eV_per_angstrom": 0.071, "relaxation_settled": true, "thickest_mixed_layer_angstrom": 0.0, "contact_atoms": 80, "contact_atoms_over_3.6_angstrom_from_the_semiconductors": 56, "structure_from_the_learned_potential": {"lattice_angstrom": [[4.002, 5.714, 0.0], [-12.006, 5.714, 0.0], [4.229, -1.203, 40.308]], "species": ["Sc", "Sc", "Sc", "Sc", "Sc", "Sc", "Sc", "Sc", "Sc", "Rh", "Rh", "Rh", "Rh", "Rh", "Rh", "Rh", "Rh", "Rh", "Sc", "Sc", "Sc", "Sc", "Sc", "Sc", "Sc", "Sc", "Sc", "P", "P", "P", "P", "In", "P", "P", "P", "In", "In", "In", "P", "Ga", "P", "Ga", "P", "P", "Ga", "P", "Ga", "In", "In", "In", "In", "P", "P", "P", "P", "Ga", "P", "Ga", "P", "Ga", "P", "Ga", "P", "P", "In", "P", "In", "P", "In", "P", "In", "Ga", "P", "Ga", "P", "Ga", "P", "Ga", "P", "P", "In", "P", "In", "P", "In", "P", "In", "Ga", "P", "Ga", "P", "Ga", "P", "Ga", "P", "P", "In", "P", "In", "P", "In", "P", "In", "Ga", "P", "Ga", "P", "Ga", "P", "Ga", "P", "P", "P", "P", "P", "In", "In", "In", "In", "Ga", "Ga", "Ga", "Ga", "P", "P", "P", "P", "P", "P", "P", "Sc", "Sc", "Sc", "Sc", "Sc", "Sc", "Sc", "Sc", "Rh", "Rh", "Rh", "Rh", "Rh", "Rh", "Rh", "Rh", "Rh", "Sc", "Sc", "Sc", "Sc", "Sc", "Sc", "Sc", "Sc", "Sc", "Rh", "Rh", "Rh", "Rh", "Rh", "Rh", "Rh", "Rh", "Rh", "Sc", "Sc", "Sc", "Sc", "Sc", "Sc", "Sc", "Sc", "Sc", "Rh", "Rh", "Rh", "Rh", "Rh", "Rh", "Rh", "Rh", "Rh"], "cartesian_positions_angstrom": [[-10.522, 6.748, -18.239], [-1.644, 1.697, -18.193], [1.9, 4.214, -18.163], [-6.958, 9.271, -18.145], [-1.194, 4.9, -18.077], [-7.393, 6.117, -18.071], [-3.822, 8.661, -18.033], [-0.73, 8.064, -18.026], [-4.288, 5.53, -18.01], [3.633, 5.451, -16.65], [-8.777, 8.036, -16.534], [-9.204, 4.827, -16.513], [0.119, 2.964, -16.52], [-2.913, 3.643, -16.432], [0.593, 6.137, -16.433], [-5.636, 7.406, -16.402], [-6.028, 4.235, -16.358], [-2.46, 6.803, -16.334], [-10.636, 6.666, -15.143], [-1.563, 1.605, -15.024], [-7.032, 9.343, -14.895], [1.785, 4.243, -14.775], [-3.742, 8.737, -14.718], [-7.572, 5.99, -14.719], [-1.162, 4.791, -14.701], [-4.302, 5.504, -14.642], [-4.401, 2.456, -14.669], [-8.947, 7.928, -13.923], [-5.709, 7.393, -13.863], [-2.296, 6.833, -13.768], [3.728, 5.562, -13.522], [-2.047, 2.692, -12.27], [-0.0, 4.423, -12.244], [-7.929, 4.626, -12.209], [-4.051, 4.336, -12.176], [-2.076, 8.61, -11.827], [-5.914, 8.832, -11.759], [-10.071, 8.626, -11.74], [-8.048, 10.216, -11.613], [0.029, 5.688, -10.135], [-2.028, 1.386, -10.066], [-4.016, 5.609, -10.11], [-2.026, 6.919, -10.003], [-5.942, 7.041, -10.005], [-7.936, 5.751, -10.06], [-9.966, 7.008, -9.887], [-8.035, 11.588, -9.76], [-1.998, 8.529, -8.015], [-2.022, 2.878, -8.015], [-5.961, 8.584, -7.978], [-10.01, 8.628, -7.936], [-0.011, 4.433, -8.061], [-7.967, 4.422, -8.053], [-4.03, 4.404, -8.036], [-7.983, 10.118, -7.933], [-8.004, 5.714, -6.003], [-6.003, 7.021, -6.003], [-4.002, 5.714, -6.003], [-2.001, 7.021, -6.003], [4.002, 5.714, -6.003], [-10.005, 7.021, -6.003], [0.0, 5.714, -6.003], [-2.001, 1.308, -6.003], [-8.004, 4.406, -4.002], [-6.003, 8.57, -4.002], [-4.002, 4.406, -4.002], [-6.003, 2.857, -4.002], [-8.004, 10.119, -4.002], [2.001, 2.857, -4.002], [0.0, 4.406, -4.002], [-2.001, 2.857, -4.002], [-8.004, 5.714, -2.001], [-6.003, 7.021, -2.001], [-4.002, 5.714, -2.001], [-2.001, 7.021, -2.001], [4.002, 5.714, -2.001], [-10.005, 7.021, -2.001], [0.0, 5.714, -2.001], [-2.001, 1.308, -2.001], [-8.004, 4.406, 0.0], [-6.003, 8.57, 0.0], [-4.002, 4.406, 0.0], [-6.003, 2.857, 0.0], [-8.004, 10.119, 0.0], [2.001, 2.857, 0.0], [0.0, 4.406, 0.0], [-2.001, 2.857, 0.0], [-8.004, 5.714, 2.001], [-6.003, 7.021, 2.001], [-4.002, 5.714, 2.001], [-2.001, 7.021, 2.001], [4.002, 5.714, 2.001], [-10.005, 7.021, 2.001], [0.0, 5.714, 2.001], [-2.001, 1.308, 2.001], [-8.004, 4.406, 4.002], [-6.003, 8.57, 4.002], [-4.002, 4.406, 4.002], [-6.003, 2.857, 4.002], [-8.004, 10.119, 4.002], [2.001, 2.857, 4.002], [0.0, 4.406, 4.002], [-2.001, 2.857, 4.002], [-8.004, 5.714, 6.003], [-6.003, 7.021, 6.003], [-4.002, 5.714, 6.003], [-2.001, 7.021, 6.003], [4.002, 5.714, 6.003], [-10.005, 7.021, 6.003], [0.0, 5.714, 6.003], [-2.001, 1.308, 6.003], [-4.074, 4.29, 7.931], [-0.02, 4.38, 7.95], [-7.95, 10.141, 7.97], [-7.98, 4.385, 7.978], [-9.984, 8.642, 7.948], [-5.972, 8.554, 8.041], [-2.024, 2.814, 8.053], [-2.035, 8.401, 8.148], [-8.037, 5.879, 9.799], [-7.93, 11.585, 9.813], [-4.112, 5.527, 9.905], [0.074, 5.361, 10.071], [-10.018, 7.343, 10.129], [-5.988, 7.07, 10.148], [-2.014, 1.355, 10.156], [-2.031, 6.733, 10.187], [-8.1, 4.244, 11.543], [-4.415, 3.803, 11.626], [-7.797, 10.297, 11.796], [1.757, 3.883, 12.17], [-2.015, 4.65, 12.225], [0.372, 7.168, 12.382], [-2.661, 8.032, 12.424], [-6.05, 8.613, 12.436], [-6.075, 5.591, 12.437], [-0.578, 1.296, 12.526], [-9.487, 6.236, 12.517], [-8.071, 4.3, 14.05], [-4.862, 3.662, 14.068], [-4.5, 6.894, 14.12], [-7.252, 10.661, 14.146], [1.246, 2.348, 14.161], [1.698, 5.628, 14.169], [-1.399, 6.244, 14.156], [-7.632, 7.376, 14.138], [-1.832, 2.953, 14.175], [-0.065, 4.298, 15.68], [-3.166, 4.939, 15.669], [-8.969, 9.356, 15.674], [-6.269, 5.56, 15.687], [-2.726, 8.13, 15.698], [-5.848, 8.726, 15.694], [0.378, 7.47, 15.765], [-9.396, 6.173, 15.734], [-0.513, 1.115, 15.8], [-7.193, 10.631, 17.339], [-7.63, 7.473, 17.347], [-8.067, 4.286, 17.31], [1.705, 5.551, 17.395], [1.266, 2.404, 17.374], [-1.396, 6.188, 17.375], [-1.84, 3.038, 17.385], [-4.5, 6.824, 17.347], [-4.941, 3.66, 17.332], [-8.968, 9.378, 18.963], [-9.411, 6.201, 18.932], [-5.849, 8.732, 18.923], [-0.065, 4.297, 19.0], [-0.514, 1.128, 19.006], [-3.166, 4.922, 18.964], [0.388, 7.464, 18.999], [-6.285, 5.554, 18.907], [-2.721, 8.092, 18.937], [-7.197, 10.649, 20.563], [-7.638, 7.472, 20.543], [-8.08, 4.279, 20.507], [1.714, 5.576, 20.647], [1.262, 2.411, 20.609], [-1.388, 6.19, 20.625], [-1.835, 3.027, 20.634], [-4.507, 6.824, 20.556], [-4.945, 3.644, 20.561]]}, "structure_relaxed_in_r2scan": {"lattice_angstrom": [[4.002, 5.714, 0.0], [-12.006, 5.714, 0.0], [4.233, -1.199, 40.302]], "species": ["Sc", "Sc", "Sc", "Sc", "Sc", "Sc", "Sc", "Sc", "Sc", "Rh", "Rh", "Rh", "Rh", "Rh", "Rh", "Rh", "Rh", "Rh", "Sc", "Sc", "Sc", "Sc", "Sc", "Sc", "Sc", "Sc", "Sc", "P", "P", "P", "P", "In", "P", "P", "P", "In", "In", "In", "P", "Ga", "P", "Ga", "P", "P", "Ga", "P", "Ga", "In", "In", "In", "In", "P", "P", "P", "P", "Ga", "P", "Ga", "P", "Ga", "P", "Ga", "P", "P", "In", "P", "In", "P", "In", "P", "In", "Ga", "P", "Ga", "P", "Ga", "P", "Ga", "P", "P", "In", "P", "In", "P", "In", "P", "In", "Ga", "P", "Ga", "P", "Ga", "P", "Ga", "P", "P", "In", "P", "In", "P", "In", "P", "In", "Ga", "P", "Ga", "P", "Ga", "P", "Ga", "P", "P", "P", "P", "P", "In", "In", "In", "In", "Ga", "Ga", "Ga", "Ga", "P", "P", "P", "P", "P", "P", "P", "Sc", "Sc", "Sc", "Sc", "Sc", "Sc", "Sc", "Sc", "Rh", "Rh", "Rh", "Rh", "Rh", "Rh", "Rh", "Rh", "Rh", "Sc", "Sc", "Sc", "Sc", "Sc", "Sc", "Sc", "Sc", "Sc", "Rh", "Rh", "Rh", "Rh", "Rh", "Rh", "Rh", "Rh", "Rh", "Sc", "Sc", "Sc", "Sc", "Sc", "Sc", "Sc", "Sc", "Sc", "Rh", "Rh", "Rh", "Rh", "Rh", "Rh", "Rh", "Rh", "Rh"], "cartesian_positions_angstrom": [[-10.524, 6.754, -18.243], [-1.642, 1.701, -18.202], [1.901, 4.22, -18.169], [-6.96, 9.28, -18.144], [-1.193, 4.894, -18.077], [-7.4, 6.125, -18.057], [-3.817, 8.669, -18.029], [-0.715, 8.07, -18.026], [-4.288, 5.533, -17.99], [3.636, 5.485, -16.683], [-8.808, 8.05, -16.521], [-9.204, 4.831, -16.524], [0.121, 2.973, -16.539], [-2.907, 3.637, -16.444], [0.602, 6.134, -16.472], [-5.643, 7.424, -16.428], [-6.024, 4.23, -16.374], [-2.429, 6.814, -16.338], [-10.652, 6.654, -15.127], [-1.547, 1.579, -15.016], [-7.029, 9.354, -14.904], [1.82, 4.254, -14.826], [-3.732, 8.721, -14.749], [-7.575, 5.973, -14.724], [-1.147, 4.777, -14.719], [-4.303, 5.472, -14.624], [-4.381, 2.413, -14.693], [-8.929, 7.924, -13.922], [-5.694, 7.382, -13.874], [-2.289, 6.811, -13.77], [3.741, 5.519, -13.477], [-2.066, 2.68, -12.314], [-0.018, 4.446, -12.247], [-7.948, 4.611, -12.203], [-4.05, 4.354, -12.13], [-2.077, 8.627, -11.841], [-5.918, 8.815, -11.76], [-10.115, 8.629, -11.76], [-8.061, 10.168, -11.58], [0.034, 5.694, -10.155], [-2.024, 1.389, -10.066], [-4.018, 5.614, -10.097], [-2.026, 6.929, -10.011], [-5.95, 7.035, -9.991], [-7.945, 5.747, -10.065], [-9.978, 7.002, -9.903], [-8.043, 11.57, -9.765], [-2.0, 8.528, -8.027], [-2.022, 2.873, -8.029], [-5.969, 8.583, -7.985], [-10.014, 8.619, -7.957], [-0.012, 4.437, -8.06], [-7.972, 4.421, -8.044], [-4.031, 4.404, -8.017], [-7.987, 10.117, -7.92], [-8.004, 5.714, -6.003], [-6.003, 7.021, -6.003], [-4.002, 5.714, -6.003], [-2.001, 7.021, -6.003], [4.002, 5.714, -6.003], [-10.005, 7.021, -6.003], [0.0, 5.714, -6.003], [-2.001, 1.308, -6.003], [-8.004, 4.406, -4.002], [-6.003, 8.57, -4.002], [-4.002, 4.406, -4.002], [-6.003, 2.857, -4.002], [-8.004, 10.119, -4.002], [2.001, 2.857, -4.002], [0.0, 4.406, -4.002], [-2.001, 2.857, -4.002], [-8.004, 5.714, -2.001], [-6.003, 7.021, -2.001], [-4.002, 5.714, -2.001], [-2.001, 7.021, -2.001], [4.002, 5.714, -2.001], [-10.005, 7.021, -2.001], [0.0, 5.714, -2.001], [-2.001, 1.308, -2.001], [-8.004, 4.406, 0.0], [-6.003, 8.57, 0.0], [-4.002, 4.406, 0.0], [-6.003, 2.857, 0.0], [-8.004, 10.119, 0.0], [2.001, 2.857, 0.0], [0.0, 4.406, 0.0], [-2.001, 2.857, 0.0], [-8.004, 5.714, 2.001], [-6.003, 7.021, 2.001], [-4.002, 5.714, 2.001], [-2.001, 7.021, 2.001], [4.002, 5.714, 2.001], [-10.005, 7.021, 2.001], [0.0, 5.714, 2.001], [-2.001, 1.308, 2.001], [-8.004, 4.406, 4.002], [-6.003, 8.57, 4.002], [-4.002, 4.406, 4.002], [-6.003, 2.857, 4.002], [-8.004, 10.119, 4.002], [2.001, 2.857, 4.002], [0.0, 4.406, 4.002], [-2.001, 2.857, 4.002], [-8.004, 5.714, 6.003], [-6.003, 7.021, 6.003], [-4.002, 5.714, 6.003], [-2.001, 7.021, 6.003], [4.002, 5.714, 6.003], [-10.005, 7.021, 6.003], [0.0, 5.714, 6.003], [-2.001, 1.308, 6.003], [-4.073, 4.293, 7.924], [-0.028, 4.372, 7.931], [-7.95, 10.149, 7.968], [-7.977, 4.391, 7.978], [-9.985, 8.646, 7.95], [-5.972, 8.559, 8.05], [-2.025, 2.803, 8.076], [-2.035, 8.398, 8.169], [-8.049, 5.883, 9.804], [-7.912, 11.594, 9.82], [-4.133, 5.528, 9.909], [0.048, 5.319, 10.092], [-10.02, 7.348, 10.125], [-5.999, 7.068, 10.146], [-2.022, 1.317, 10.16], [-2.045, 6.724, 10.183], [-8.107, 4.247, 11.544], [-4.442, 3.785, 11.586], [-7.804, 10.286, 11.774], [1.752, 3.901, 12.189], [-2.068, 4.667, 12.234], [0.389, 7.197, 12.396], [-2.663, 8.03, 12.411], [-6.068, 8.607, 12.43], [-6.054, 5.59, 12.436], [-0.599, 1.284, 12.537], [-9.482, 6.251, 12.516], [-8.07, 4.319, 14.041], [-4.82, 3.704, 14.051], [-4.479, 6.897, 14.1], [-7.274, 10.653, 14.135], [1.232, 2.333, 14.165], [1.703, 5.643, 14.176], [-1.376, 6.271, 14.151], [-7.637, 7.381, 14.132], [-1.822, 2.976, 14.174], [-0.063, 4.309, 15.67], [-3.147, 4.957, 15.658], [-8.976, 9.357, 15.656], [-6.261, 5.573, 15.666], [-2.711, 8.142, 15.669], [-5.842, 8.732, 15.673], [0.384, 7.485, 15.751], [-9.404, 6.176, 15.705], [-0.515, 1.127, 15.795], [-7.193, 10.634, 17.317], [-7.63, 7.477, 17.328], [-8.06, 4.292, 17.281], [1.708, 5.561, 17.386], [1.265, 2.411, 17.368], [-1.382, 6.2, 17.371], [-1.832, 3.046, 17.381], [-4.483, 6.831, 17.332], [-4.931, 3.671, 17.309], [-8.966, 9.381, 18.95], [-9.41, 6.2, 18.909], [-5.844, 8.736, 18.904], [-0.061, 4.305, 18.999], [-0.512, 1.133, 19.007], [-3.155, 4.931, 18.96], [0.395, 7.473, 19.0], [-6.275, 5.561, 18.886], [-2.715, 8.102, 18.925], [-7.192, 10.65, 20.549], [-7.633, 7.478, 20.526], [-8.072, 4.282, 20.487], [1.723, 5.579, 20.652], [1.269, 2.42, 20.595], [-1.38, 6.198, 20.632], [-1.822, 3.036, 20.633], [-4.5, 6.83, 20.555], [-4.934, 3.652, 20.552]]}}, {"contact_face": "(100)", "contact_strains_percent": [2.1, -3.5], "area_angstrom2": 91.5, "formula": "Ga24In21P50Rh36Sc44", "electron_barrier_eV": 0.61, "hole_barrier_eV": 1.13, "interface_energy_J_per_m2": 0.24, "rough_electron_barriers_at_the_semiconductors_upper_and_lower_faces_from_the_field_in_its_middle_eV": [0.75, 0.46], "k_mesh": [4, 4, 1], "largest_force_eV_per_angstrom": 0.119, "relaxation_settled": true, "thickest_mixed_layer_angstrom": 1.7, "contact_atoms": 80, "contact_atoms_over_3.6_angstrom_from_the_semiconductors": 49, "structure_from_the_learned_potential": {"lattice_angstrom": [[8.004, 5.714, 0.0], [-8.004, 5.714, 0.0], [1.528, -2.829, 38.158]], "species": ["Sc", "Sc", "Sc", "Sc", "Sc", "Sc", "Sc", "Sc", "Sc", "Rh", "Rh", "Rh", "Rh", "Rh", "Rh", "Rh", "Rh", "Rh", "P", "Sc", "Sc", "Sc", "Sc", "In", "Sc", "Sc", "Sc", "P", "P", "P", "P", "P", "P", "Ga", "Ga", "Ga", "Ga", "In", "In", "In", "In", "P", "P", "P", "P", "Ga", "P", "Ga", "P", "Ga", "P", "Ga", "P", "P", "In", "P", "In", "P", "In", "P", "In", "Ga", "P", "Ga", "P", "Ga", "P", "Ga", "P", "P", "In", "P", "In", "P", "In", "P", "In", "Ga", "P", "Ga", "P", "Ga", "P", "Ga", "P", "P", "In", "P", "In", "P", "In", "P", "In", "Ga", "P", "Ga", "P", "Ga", "P", "Ga", "P", "P", "P", "P", "P", "In", "In", "In", "In", "Ga", "Ga", "Sc", "Ga", "P", "P", "P", "Ga", "P", "P", "P", "P", "Sc", "Sc", "Sc", "Sc", "Sc", "Sc", "Sc", "Sc", "Sc", "Rh", "Rh", "Rh", "Rh", "Rh", "Rh", "Rh", "Rh", "Rh", "Sc", "Sc", "Sc", "Sc", "Sc", "Sc", "Sc", "Sc", "Sc", "Rh", "Rh", "Rh", "Rh", "Rh", "Rh", "Rh", "Rh", "Rh", "Sc", "Sc", "Sc", "Sc", "Sc", "Sc", "Sc", "Sc", "Sc", "Rh", "Rh", "Rh", "Rh", "Rh", "Rh", "Rh", "Rh", "Rh"], "cartesian_positions_angstrom": [[-0.53, 5.369, -15.772], [-2.3, 2.803, -15.716], [3.936, 5.988, -15.725], [0.367, 0.891, -15.718], [1.255, 7.908, -15.697], [-1.432, 9.8, -15.7], [2.143, 3.446, -15.694], [-3.238, 7.292, -15.67], [-4.968, 4.726, -15.635], [-2.63, 5.058, -14.116], [1.683, 5.65, -14.112], [3.51, 8.206, -14.086], [-1.03, 7.521, -14.068], [-5.486, 6.981, -14.072], [-0.076, 3.149, -14.064], [6.168, 6.355, -14.063], [0.775, 10.089, -14.046], [4.251, 3.831, -14.016], [-0.466, 5.325, -12.824], [-1.507, 9.708, -12.554], [0.421, 0.908, -12.482], [3.99, 6.264, -12.466], [1.113, 7.644, -12.429], [-4.833, 4.577, -12.413], [-2.087, 3.093, -12.373], [-3.372, 7.169, -12.358], [1.81, 3.643, -12.256], [4.182, 3.891, -11.472], [0.743, 9.956, -11.437], [6.011, 7.053, -10.24], [-1.921, 7.079, -10.161], [-6.064, 7.306, -10.192], [2.132, 6.805, -10.154], [-0.052, 5.627, -10.117], [-4.042, 5.755, -9.967], [0.092, 11.529, -9.712], [4.127, 5.544, -9.698], [2.039, 8.462, -8.13], [-2.026, 2.822, -8.08], [-1.944, 8.47, -8.063], [1.945, 2.871, -8.011], [-4.031, 4.411, -8.033], [-0.042, 4.414, -8.041], [0.037, 10.06, -7.925], [4.054, 4.272, -7.819], [-4.002, 5.714, -6.003], [2.001, 7.021, -6.003], [8.004, 5.714, -6.003], [-2.001, 7.021, -6.003], [0.0, 5.714, -6.003], [6.003, 7.021, -6.003], [4.002, 5.714, -6.003], [-6.003, 7.021, -6.003], [-4.002, 4.406, -4.002], [2.001, 8.57, -4.002], [0.0, 10.119, -4.002], [-2.001, 8.57, -4.002], [0.0, 4.406, -4.002], [-2.001, 2.857, -4.002], [4.002, 4.406, -4.002], [2.001, 2.857, -4.002], [-4.002, 5.714, -2.001], [2.001, 7.021, -2.001], [8.004, 5.714, -2.001], [-2.001, 7.021, -2.001], [0.0, 5.714, -2.001], [6.003, 7.021, -2.001], [4.002, 5.714, -2.001], [-6.003, 7.021, -2.001], [-4.002, 4.406, 0.0], [2.001, 8.57, 0.0], [0.0, 10.119, 0.0], [-2.001, 8.57, 0.0], [0.0, 4.406, 0.0], [-2.001, 2.857, 0.0], [4.002, 4.406, 0.0], [2.001, 2.857, 0.0], [-4.002, 5.714, 2.001], [2.001, 7.021, 2.001], [8.004, 5.714, 2.001], [-2.001, 7.021, 2.001], [0.0, 5.714, 2.001], [6.003, 7.021, 2.001], [4.002, 5.714, 2.001], [-6.003, 7.021, 2.001], [-4.002, 4.406, 4.002], [2.001, 8.57, 4.002], [0.0, 10.119, 4.002], [-2.001, 8.57, 4.002], [0.0, 4.406, 4.002], [-2.001, 2.857, 4.002], [4.002, 4.406, 4.002], [2.001, 2.857, 4.002], [-4.002, 5.714, 6.003], [2.001, 7.021, 6.003], [8.004, 5.714, 6.003], [-2.001, 7.021, 6.003], [0.0, 5.714, 6.003], [6.003, 7.021, 6.003], [4.002, 5.714, 6.003], [-6.003, 7.021, 6.003], [-3.941, 4.279, 7.848], [4.015, 4.349, 7.9], [-0.013, 4.382, 7.978], [-0.027, 10.172, 8.031], [1.954, 8.606, 8.01], [2.025, 2.738, 8.049], [-1.995, 8.544, 8.088], [-1.988, 2.64, 8.212], [-3.911, 5.615, 9.702], [-0.116, 5.967, 9.718], [2.797, 5.122, 9.96], [0.185, 11.347, 10.098], [-5.801, 6.971, 10.221], [1.78, 7.375, 10.203], [-2.158, 7.099, 10.262], [-1.632, 1.604, 10.616], [4.802, 5.425, 11.497], [0.688, 4.556, 11.586], [-3.874, 4.082, 11.569], [-0.292, 9.4, 11.681], [0.185, 7.01, 12.525], [-2.558, 8.824, 12.575], [1.162, 2.276, 12.583], [-4.198, 6.372, 12.673], [-1.59, 4.276, 12.747], [1.906, 9.573, 12.799], [4.412, 7.602, 12.822], [7.102, 5.836, 12.84], [2.76, 5.021, 13.097], [-2.071, 6.63, 14.29], [-0.354, 9.212, 14.317], [0.522, 4.733, 14.369], [-3.876, 4.138, 14.37], [3.253, 2.789, 14.357], [-6.519, 6.02, 14.361], [5.01, 5.357, 14.418], [-1.252, 2.233, 14.419], [2.283, 7.319, 14.42], [0.088, 6.978, 15.962], [-2.534, 8.847, 15.968], [1.011, 2.511, 15.972], [-4.307, 6.326, 15.994], [-1.662, 4.43, 16.008], [1.876, 9.523, 16.019], [4.541, 7.616, 16.051], [7.223, 5.698, 16.038], [2.768, 5.056, 16.118], [2.318, 7.291, 17.648], [-3.893, 4.117, 17.622], [-2.108, 6.648, 17.632], [5.003, 5.375, 17.634], [-1.225, 2.208, 17.635], [0.548, 4.746, 17.621], [-0.339, 9.191, 17.603], [-6.556, 6.018, 17.622], [3.231, 2.834, 17.617], [4.555, 7.601, 19.257], [-1.673, 4.427, 19.243], [0.108, 6.966, 19.227], [7.224, 5.703, 19.241], [0.998, 2.527, 19.21], [2.776, 5.063, 19.266], [1.889, 9.509, 19.232], [-4.335, 6.332, 19.233], [-2.557, 8.874, 19.218], [2.338, 7.28, 20.87], [-3.891, 4.107, 20.835], [-2.119, 6.65, 20.852], [5.001, 5.39, 20.851], [-1.238, 2.218, 20.851], [0.538, 4.754, 20.839], [-0.328, 9.192, 20.809], [-6.557, 6.017, 20.836], [3.229, 2.845, 20.829]]}, "structure_relaxed_in_r2scan": {"lattice_angstrom": [[8.004, 5.714, 0.0], [-8.004, 5.714, 0.0], [1.526, -2.835, 38.201]], "species": ["Sc", "Sc", "Sc", "Sc", "Sc", "Sc", "Sc", "Sc", "Sc", "Rh", "Rh", "Rh", "Rh", "Rh", "Rh", "Rh", "Rh", "Rh", "P", "Sc", "Sc", "Sc", "Sc", "In", "Sc", "Sc", "Sc", "P", "P", "P", "P", "P", "P", "Ga", "Ga", "Ga", "Ga", "In", "In", "In", "In", "P", "P", "P", "P", "Ga", "P", "Ga", "P", "Ga", "P", "Ga", "P", "P", "In", "P", "In", "P", "In", "P", "In", "Ga", "P", "Ga", "P", "Ga", "P", "Ga", "P", "P", "In", "P", "In", "P", "In", "P", "In", "Ga", "P", "Ga", "P", "Ga", "P", "Ga", "P", "P", "In", "P", "In", "P", "In", "P", "In", "Ga", "P", "Ga", "P", "Ga", "P", "Ga", "P", "P", "P", "P", "P", "In", "In", "In", "In", "Ga", "Ga", "Sc", "Ga", "P", "P", "P", "Ga", "P", "P", "P", "P", "Sc", "Sc", "Sc", "Sc", "Sc", "Sc", "Sc", "Sc", "Sc", "Rh", "Rh", "Rh", "Rh", "Rh", "Rh", "Rh", "Rh", "Rh", "Sc", "Sc", "Sc", "Sc", "Sc", "Sc", "Sc", "Sc", "Sc", "Rh", "Rh", "Rh", "Rh", "Rh", "Rh", "Rh", "Rh", "Rh", "Sc", "Sc", "Sc", "Sc", "Sc", "Sc", "Sc", "Sc", "Sc", "Rh", "Rh", "Rh", "Rh", "Rh", "Rh", "Rh", "Rh", "Rh"], "cartesian_positions_angstrom": [[-0.502, 5.36, -15.8], [-2.286, 2.808, -15.709], [3.938, 5.99, -15.727], [0.369, 0.9, -15.722], [1.266, 7.906, -15.698], [-1.428, 9.795, -15.712], [2.141, 3.452, -15.693], [-3.222, 7.291, -15.649], [-4.959, 4.743, -15.627], [-2.547, 5.04, -14.116], [1.671, 5.649, -14.122], [3.526, 8.215, -14.082], [-0.98, 7.484, -14.095], [-5.491, 6.985, -14.062], [-0.078, 3.152, -14.066], [6.172, 6.338, -14.063], [0.776, 10.081, -14.047], [4.245, 3.841, -14.001], [-0.464, 5.335, -12.84], [-1.501, 9.681, -12.548], [0.415, 0.912, -12.477], [3.991, 6.262, -12.47], [1.11, 7.622, -12.413], [-4.839, 4.598, -12.444], [-2.072, 3.086, -12.356], [-3.341, 7.136, -12.354], [1.786, 3.661, -12.236], [4.177, 3.856, -11.462], [0.739, 9.942, -11.403], [6.015, 7.043, -10.241], [-1.922, 7.092, -10.16], [-6.097, 7.331, -10.192], [2.14, 6.789, -10.15], [-0.056, 5.625, -10.105], [-4.078, 5.745, -9.989], [0.1, 11.539, -9.708], [4.141, 5.538, -9.721], [2.035, 8.463, -8.141], [-2.032, 2.822, -8.087], [-1.953, 8.476, -8.066], [1.933, 2.878, -8.006], [-4.038, 4.414, -8.028], [-0.054, 4.415, -8.022], [0.031, 10.063, -7.918], [4.045, 4.274, -7.827], [-4.002, 5.714, -6.003], [2.001, 7.021, -6.003], [8.004, 5.714, -6.003], [-2.001, 7.021, -6.003], [0.0, 5.714, -6.003], [6.003, 7.021, -6.003], [4.002, 5.714, -6.003], [-6.003, 7.021, -6.003], [-4.002, 4.406, -4.002], [2.001, 8.57, -4.002], [0.0, 10.119, -4.002], [-2.001, 8.57, -4.002], [0.0, 4.406, -4.002], [-2.001, 2.857, -4.002], [4.002, 4.406, -4.002], [2.001, 2.857, -4.002], [-4.002, 5.714, -2.001], [2.001, 7.021, -2.001], [8.004, 5.714, -2.001], [-2.001, 7.021, -2.001], [0.0, 5.714, -2.001], [6.003, 7.021, -2.001], [4.002, 5.714, -2.001], [-6.003, 7.021, -2.001], [-4.002, 4.406, 0.0], [2.001, 8.57, 0.0], [0.0, 10.119, 0.0], [-2.001, 8.57, 0.0], [0.0, 4.406, 0.0], [-2.001, 2.857, 0.0], [4.002, 4.406, 0.0], [2.001, 2.857, 0.0], [-4.002, 5.714, 2.001], [2.001, 7.021, 2.001], [8.004, 5.714, 2.001], [-2.001, 7.021, 2.001], [0.0, 5.714, 2.001], [6.003, 7.021, 2.001], [4.002, 5.714, 2.001], [-6.003, 7.021, 2.001], [-4.002, 4.406, 4.002], [2.001, 8.57, 4.002], [0.0, 10.119, 4.002], [-2.001, 8.57, 4.002], [0.0, 4.406, 4.002], [-2.001, 2.857, 4.002], [4.002, 4.406, 4.002], [2.001, 2.857, 4.002], [-4.002, 5.714, 6.003], [2.001, 7.021, 6.003], [8.004, 5.714, 6.003], [-2.001, 7.021, 6.003], [0.0, 5.714, 6.003], [6.003, 7.021, 6.003], [4.002, 5.714, 6.003], [-6.003, 7.021, 6.003], [-3.944, 4.29, 7.858], [3.996, 4.336, 7.881], [-0.016, 4.383, 7.964], [-0.03, 10.162, 8.008], [1.957, 8.607, 8.014], [2.016, 2.73, 8.054], [-2.005, 8.547, 8.097], [-1.975, 2.657, 8.212], [-3.929, 5.631, 9.727], [-0.125, 5.956, 9.716], [2.801, 5.128, 9.959], [0.15, 11.384, 10.055], [-5.83, 6.972, 10.24], [1.749, 7.376, 10.199], [-2.169, 7.104, 10.262], [-1.673, 1.628, 10.618], [4.813, 5.444, 11.401], [0.687, 4.568, 11.564], [-3.874, 4.079, 11.561], [-0.28, 9.418, 11.66], [0.204, 7.022, 12.514], [-2.545, 8.842, 12.54], [1.172, 2.299, 12.617], [-4.212, 6.386, 12.67], [-1.57, 4.256, 12.743], [1.919, 9.571, 12.81], [4.434, 7.594, 12.818], [7.089, 5.838, 12.848], [2.798, 5.044, 13.088], [-2.062, 6.64, 14.285], [-0.341, 9.232, 14.326], [0.555, 4.723, 14.385], [-3.852, 4.146, 14.369], [3.259, 2.796, 14.353], [-6.523, 6.022, 14.378], [5.01, 5.382, 14.458], [-1.219, 2.242, 14.449], [2.304, 7.32, 14.423], [0.101, 6.984, 15.942], [-2.529, 8.854, 15.957], [1.025, 2.511, 15.974], [-4.298, 6.34, 15.989], [-1.648, 4.436, 16.013], [1.891, 9.526, 16.024], [4.547, 7.619, 16.058], [7.227, 5.709, 16.053], [2.773, 5.057, 16.133], [2.327, 7.292, 17.658], [-3.883, 4.119, 17.629], [-2.096, 6.649, 17.634], [5.01, 5.38, 17.661], [-1.223, 2.214, 17.66], [0.547, 4.755, 17.641], [-0.33, 9.189, 17.609], [-6.54, 6.015, 17.634], [3.244, 2.832, 17.633], [4.562, 7.605, 19.291], [-1.666, 4.43, 19.272], [0.112, 6.97, 19.241], [7.233, 5.707, 19.266], [1.003, 2.526, 19.214], [2.781, 5.065, 19.295], [1.895, 9.507, 19.251], [-4.326, 6.332, 19.25], [-2.547, 8.873, 19.236], [2.34, 7.283, 20.907], [-3.885, 4.108, 20.88], [-2.114, 6.646, 20.896], [5.011, 5.391, 20.892], [-1.231, 2.223, 20.893], [0.546, 4.751, 20.876], [-0.325, 9.188, 20.852], [-6.549, 6.014, 20.853], [3.239, 2.841, 20.852]]}}], "notes_on_the_results": {"notes": ["in cells 1, 2, 3 and 4 the two interfaces together are rich in the semiconductor's anions, as the search could choose among a face's endings and add atoms; a real contact with fewer to draw on could have another barrier", "in 3 of its 4 cells the two crystals have mixed, so the interface isn't abrupt: the barrier there is that of the mixed layer found, and not of the contact's own crystal and face, and the interface energy includes the heat of that reaction, as far as this thin cell and short search let it go", "the search could add or remove atoms at the chemical potentials given, as if from a reservoir, and the interface energy includes what that gained; had the two crystals been their only source, with pure elements left over or the alloy's proportions shifted, the same cells would give 0.88 J/m², or less if those elements reacted in turn"]}, "run_times": ["structure search with the learned potential PET-MAD, 5 runs (88 to 183 atoms): 514 to 1,011 s each on 16 vCPUs (AMD EPYC).", "r²SCAN relaxation in our DFT code, 4 runs (134 to 183 atoms): 105 to 530 s each on 16 vCPUs (AMD EPYC, Intel Xeon).", "r²SCAN single point in our DFT code (134 atoms): 937 s on 16 vCPUs (AMD EPYC).", "r²SCAN single point in our DFT code (173 atoms): 175 s on 16 vCPUs (AMD EPYC).", "r²SCAN single point in our DFT code, 2 runs (175 to 183 atoms): 96 to 192 s each on 60 vCPUs (AMD EPYC, Intel Xeon)."]}